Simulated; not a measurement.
{"material": "Cd(0001) on Nb-ended NbB₂(0001) (aluminium diboride structure)", "family": "metal films on borides", "design": {"metal": "Cd(0001)", "substrate": "NbB2(0001):Nb"}, "interface": "Cd(0001) on Nb-ended NbB₂(0001) (aluminium diboride structure)", "metal_structure": "hcp", "model": "A clean film on a clean face, at 0 K. It is strained to a common cell with at least six of its atoms to a layer, and never to a smaller one or a multiple of that, even where the two lattices match, so it usually meets the face at many different sites. The work of adhesion is the work to part them, or twice the metal's surface energy if that is less. The contact angle follows from it by the Young–Dupré equation.", "method": "r²SCAN+rVV10 with PAW at 450 eV, in the DFT code. The learned potential PET-MAD searched for the face's reconstruction and the film's placing, and DFT relaxed the lowest that it found, with the ceramic's lower half held and the film's outer layers rigid. There is no dipole correction. The metal's surface energy is for the film's own strain, by r²SCAN+rVV10, with its own PAW datasets and a smooth cutoff centred on 390 eV. The crystal was strained in the plane as the film is, and its planes' spacing was relaxed. A slab of eight such planes, with one cell in the plane and so no room to reconstruct, was relaxed, and counted from that crystal. With no strain that method gives 0.46 J/m², against 0.46 at 450 eV in the DFT code. Each material's crystal, the ceramic's surface energy and an insulator's band edges were calculated once beforehand, and aren't among this design's timed runs. The crystals and edges are from the DFT code, and a surface energy whose method isn't given above is from the DFT code.", "check_against_measurements": {"summary": "The work of adhesion was compared with published wetting, mostly read at second hand (Samsonov 1973, Passerone 2006 and 2007, and others). Nearly all is of liquid drops, whose works were divided by 0.78, the median ratio of the liquids' measured tensions to the calculated surface energies. On 18 pairs, changes were 1.21 J/m² off, against 1.36 for predicting none. All 18 were calculated to wet fully, though 13 were measured at over 90°, perhaps on oxidised faces. Each value is then twice the metal's surface energy, whatever the substrate. With one disputed pair, Cu on TiB₂, the method is no better than predicting no change. The height is unchecked. Those pairs are all on TiB₂, ZrB₂ and HfB₂, so the other borides are unchecked, as are films of Sb, Bi and compounds.", "properties": {"work of adhesion": {"bar": "missed, with an error in a change of 1.21 J/m² where at most 0.45 was allowed, and 55% of signs right where 80% were needed", "least_change_taken_as_resolved": "1.3 J/m²"}}}, "caution": "Some of these results are doubtful; see the notes after them.", "work_of_adhesion_J_per_m2": 1.04, "work_to_part_J_per_m2": 3.18, "work_to_part_before_sides_relax_J_per_m2": 3.33, "work_to_part_by_PET_MAD_J_per_m2": 2.78, "given_back_as_sides_relax_J_per_m2": {"film": 0.14, "ceramic": 0.01}, "contact_angle_degrees": 0, "metal_surface_energy_J_per_m2": 0.52, "ceramic_surface_energy_mean_of_both_faces_J_per_m2": 3.32, "first_layer_above_highest_ceramic_atom_angstrom": 2.42, "first_layer_to_nearest_ceramic_atom": {"Cd–B": {"least_angstrom": 3.89, "mean_angstrom": 3.95, "film_atoms": 7, "film_atoms_near_the_least": 7, "near_means_within_angstrom": 0.35}, "Cd–Nb": {"least_angstrom": 2.97, "mean_angstrom": 2.99, "film_atoms": 7, "film_atoms_near_the_least": 7, "near_means_within_angstrom": 0.35}}, "in_the_top_angstrom_of_a_cell_of_the_bare_face": "1 Nb", "area_angstrom2": 58.2, "film_principal_strains": [0.0441, 0.0441], "angle_as_laid_between_film_shortest_in_plane_bond_and_face_shortest_repeat_degrees": 21.8, "k_mesh": [4, 4, 1], "structure_relaxed_by_PET_MAD": {"cell_angstrom": [[-6.199, -5.369, 0.0], [1.55, -8.053, 0.0], [0.0, 0.0, 29.59]], "elements": ["B", "B", "B", "B", "B", "B", "B", "B", "B", "B", "B", "B", "B", "B", "Nb", "Nb", "Nb", "Nb", "Nb", "Nb", "Nb", "B", "B", "B", "B", "B", "B", "B", "B", "B", "B", "B", "B", "B", "B", "Nb", "Nb", "Nb", "Nb", "Nb", "Nb", "Nb", "B", "B", "B", "B", "B", "B", "B", "B", "B", "B", "B", "B", "B", "B", "Nb", "Nb", "Nb", "Nb", "Nb", "Nb", "Nb", "Cd", "Cd", "Cd", "Cd", "Cd", "Cd", "Cd", "Cd", "Cd", "Cd", "Cd", "Cd", "Cd", "Cd", "Cd", "Cd", "Cd", "Cd", "Cd", "Cd", "Cd", "Cd", "Cd", "Cd", "Cd", "Cd", "Cd", "Cd"], "positions_angstrom": [[-3.1, -8.948, 5.5], [-4.65, -6.264, 5.5], [-1.55, -6.264, 5.5], [-3.1, -3.58, 5.5], [-0.0, -3.58, 5.5], [-0.0, -8.948, 5.5], [-4.65, -11.633, 5.5], [-1.55, -9.843, 5.5], [-3.1, -7.159, 5.5], [0.0, -7.159, 5.5], [-1.55, -4.474, 5.5], [-4.65, -9.843, 5.5], [0.0, -1.79, 5.5], [-4.65, -4.474, 5.5], [-3.1, -10.738, 7.157], [-4.65, -8.054, 7.157], [-1.55, -8.054, 7.157], [-3.1, -5.369, 7.157], [0.0, -5.369, 7.157], [-1.55, -2.685, 7.157], [0.0, -0.0, 7.157], [-3.1, -8.948, 8.788], [-4.65, -6.264, 8.788], [-1.55, -6.264, 8.788], [-3.1, -3.579, 8.788], [0.0, -3.579, 8.788], [0.0, -8.948, 8.788], [-4.65, -11.633, 8.788], [-1.55, -9.843, 8.788], [-3.1, -7.158, 8.788], [0.0, -7.158, 8.788], [-1.55, -4.474, 8.788], [-4.65, -9.843, 8.788], [0.0, -1.79, 8.788], [-4.65, -4.474, 8.788], [-3.098, -10.736, 10.463], [-4.648, -8.051, 10.462], [-1.548, -8.051, 10.462], [-3.098, -5.367, 10.462], [0.002, -5.367, 10.462], [-1.548, -2.683, 10.462], [0.001, 0.002, 10.462], [-3.1, -8.947, 12.133], [-4.65, -6.263, 12.132], [-1.55, -6.262, 12.134], [-3.098, -3.579, 12.132], [0.003, -3.578, 12.133], [0.001, -8.95, 12.132], [-4.648, -11.632, 12.133], [-1.548, -9.842, 12.139], [-3.1, -7.155, 12.139], [0.001, -7.157, 12.138], [-1.548, -4.473, 12.139], [-4.647, -9.84, 12.139], [0.001, -1.79, 12.138], [-4.65, -4.473, 12.138], [-3.095, -10.737, 13.664], [-4.647, -8.049, 13.672], [-1.55, -8.054, 13.66], [-3.103, -5.363, 13.664], [0.008, -5.368, 13.661], [-1.545, -2.689, 13.668], [-0.002, -0.004, 13.665], [-10.865, -11.61, 16.111], [-6.14, -8.968, 16.109], [-7.736, -11.604, 16.059], [-4.635, -11.683, 16.084], [-9.311, -14.285, 16.099], [-7.789, -6.275, 16.09], [-7.718, -16.974, 16.113], [-6.823, -5.699, 18.725], [-7.435, -8.837, 18.703], [-10.229, -10.04, 18.68], [-7.804, -11.988, 18.857], [-10.68, -13.131, 18.648], [-8.188, -15.018, 18.688], [-4.991, -10.698, 18.745], [-11.34, -11.417, 21.305], [-5.584, -9.116, 21.305], [-8.462, -10.266, 21.305], [-6.026, -12.184, 21.305], [-8.905, -13.334, 21.305], [-8.019, -7.198, 21.305], [-9.347, -16.402, 21.305], [-6.912, -5.792, 24.09], [-7.355, -8.86, 24.09], [-10.233, -10.011, 24.09], [-7.798, -11.928, 24.09], [-10.676, -13.079, 24.09], [-8.24, -14.996, 24.09], [-4.919, -10.778, 24.09]]}, "structure_relaxed_by_DFT": {"cell_angstrom": [[-6.199, -5.369, 0.0], [1.55, -8.053, 0.0], [0.0, 0.0, 29.59]], "elements": ["B", "B", "B", "B", "B", "B", "B", "B", "B", "B", "B", "B", "B", "B", "Nb", "Nb", "Nb", "Nb", "Nb", "Nb", "Nb", "B", "B", "B", "B", "B", "B", "B", "B", "B", "B", "B", "B", "B", "B", "Nb", "Nb", "Nb", "Nb", "Nb", "Nb", "Nb", "B", "B", "B", "B", "B", "B", "B", "B", "B", "B", "B", "B", "B", "B", "Nb", "Nb", "Nb", "Nb", "Nb", "Nb", "Nb", "Cd", "Cd", "Cd", "Cd", "Cd", "Cd", "Cd", "Cd", "Cd", "Cd", "Cd", "Cd", "Cd", "Cd", "Cd", "Cd", "Cd", "Cd", "Cd", "Cd", "Cd", "Cd", "Cd", "Cd", "Cd", "Cd", "Cd", "Cd"], "positions_angstrom": [[-3.1, -8.948, 5.5], [-4.65, -6.264, 5.5], [-1.55, -6.264, 5.5], [-3.1, -3.58, 5.5], [-0.0, -3.58, 5.5], [-0.0, -8.948, 5.5], [-4.65, -11.633, 5.5], [-1.55, -9.843, 5.5], [-3.1, -7.159, 5.5], [0.0, -7.159, 5.5], [-1.55, -4.474, 5.5], [-4.65, -9.843, 5.5], [0.0, -1.79, 5.5], [-4.65, -4.474, 5.5], [-3.1, -10.738, 7.157], [-4.65, -8.054, 7.157], [-1.55, -8.054, 7.157], [-3.1, -5.369, 7.157], [0.0, -5.369, 7.157], [-1.55, -2.685, 7.157], [0.0, -0.0, 7.157], [-3.1, -8.948, 8.788], [-4.65, -6.264, 8.788], [-1.55, -6.264, 8.788], [-3.1, -3.579, 8.788], [0.0, -3.579, 8.788], [0.0, -8.948, 8.788], [-4.65, -11.633, 8.788], [-1.55, -9.843, 8.788], [-3.1, -7.158, 8.788], [0.0, -7.158, 8.788], [-1.55, -4.474, 8.788], [-4.65, -9.843, 8.788], [0.0, -1.79, 8.788], [-4.65, -4.474, 8.788], [-3.1, -10.738, 10.446], [-4.65, -8.054, 10.444], [-1.551, -8.054, 10.446], [-3.1, -5.369, 10.445], [-0.0, -5.369, 10.445], [-1.55, -2.685, 10.445], [-0.001, -0.001, 10.445], [-3.101, -8.947, 12.114], [-4.652, -6.264, 12.112], [-1.551, -6.262, 12.118], [-3.1, -3.579, 12.115], [0.002, -3.579, 12.112], [-0.002, -8.951, 12.114], [-4.65, -11.634, 12.115], [-1.549, -9.844, 12.115], [-3.101, -7.156, 12.111], [-0.0, -7.159, 12.112], [-1.55, -4.475, 12.113], [-4.648, -9.84, 12.112], [-0.0, -1.791, 12.109], [-4.652, -4.473, 12.114], [-3.098, -10.736, 13.636], [-4.648, -8.046, 13.641], [-1.554, -8.054, 13.629], [-3.11, -5.362, 13.636], [0.009, -5.366, 13.629], [-1.543, -2.693, 13.639], [-0.007, -0.009, 13.636], [-10.87, -11.612, 16.083], [-6.142, -8.968, 16.072], [-7.743, -11.601, 16.012], [-4.645, -11.694, 16.049], [-9.32, -14.284, 16.065], [-7.803, -6.288, 16.055], [-7.725, -16.98, 16.081], [-6.8, -5.706, 18.7], [-7.438, -8.827, 18.689], [-10.209, -10.05, 18.672], [-7.804, -12.02, 18.823], [-10.688, -13.148, 18.64], [-8.201, -15.032, 18.684], [-5.017, -10.711, 18.731], [-11.342, -11.416, 21.27], [-5.585, -9.115, 21.27], [-8.464, -10.266, 21.27], [-6.028, -12.183, 21.27], [-8.906, -13.334, 21.27], [-8.021, -7.198, 21.27], [-9.349, -16.402, 21.27], [-6.914, -5.792, 24.056], [-7.356, -8.86, 24.056], [-10.235, -10.01, 24.056], [-7.799, -11.928, 24.056], [-10.678, -13.078, 24.056], [-8.242, -14.996, 24.056], [-4.921, -10.777, 24.056]]}, "work_of_adhesion_is_capped": "The calculated work to part is larger than the metal's own work of cohesion, so the work of adhesion is the latter. The work to part is the interface's, and a margin of under about 0.1 J/m² doesn't settle which would break first.", "notes_on_the_results": {"warnings": ["The first layer's atoms have moved sideways against one another by 1.1 Å in rms, so that layer has turned or rearranged under the rest of the film, and the results are for that structure. In PET-MAD this placing takes 2.78 J/m² to part, against a median of 2.78 for all 16.", "Relaxed from where they part, the two sides would give 3.28 J/m². The work to part is less, since a side lies lower when it's relaxed as it was first made.", "To fit the cell, the film's area is enlarged by over 5%. The metal's surface energy is that strained film's. The comparison with measurements used unstrained ones, so it doesn't test this one.", "The work to part, the contact angle and any cap on the work of adhesion are the strained film's too. A thick film or a drop would shed the strain, and its values would need a less strained cell."]}, "run_times": ["search of a film's placings with PET-MAD (91 atoms): 43 s on 16 vCPUs (AMD EPYC).", "r²SCAN+rVV10 relaxation of a slab, 5 runs (28 to 91 atoms): 49 to 281 s each on 16 vCPUs (Intel Xeon).", "r²SCAN+rVV10 relaxation of a metal's crystal and slab, 2 runs (2 atoms): 25 to 119 s each on 16 vCPUs (Intel Xeon)."]}